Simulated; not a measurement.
{"formula": "WSeS", "space_group": "P-3m1", "property": "vacancy", "of": {"defect": "W vacancy", "site": ["W", "2d", "1/3", "2/3", 0.6293], "charge": 0}, "method": {"name": "r²SCAN+rVV10 supercell, relaxed in a fixed cell", "program": "dft", "known_error": "In 25 pure metals the vacancy's energy was 0.3 eV from the measured one on average and up to 1.1 eV off, and five vacancies other than O's in compounds with a gap were 0.2 to 1.1 eV too low; no alloy or metallic compound was checked, and of magnetic compounds only two oxides, whose O vacancies were 0.3 and 0.9 eV too high."}, "notes": ["It is in a supercell of 108 atoms that repeats every 9.7 Å.", "In the compound the chemical potential of W is at most its element's, and wherever it is lower, the vacancy costs less by as much.", "Only the neutral defect was calculated, though in a crystal with a gap a charged one may cost less.", "An element's sites are numbered in the order in which the structure lists them.", "The values leave out spin–orbit coupling.", "The remaining notes are on the crystal's structure and ground state.", "With spin–orbit coupling a gap in r²SCAN+rVV10 is usually too narrow, so it needn't be nearer the real one than the gap without."], "caution": "The crystal's structure or ground state is in some doubt; see the notes after the results.", "values": {"formation_energy_with_its_atom_put_in_its_element_eV": 5.56, "the_same_with_no_atom_moved_eV": 5.68, "element_as": "bcc W (space group Im-3m)", "change_of_net_moment_muB": null}, "structure": {"cell": {"a": 3.232, "c": 25.659}, "sites": [["W", "2d", "1/3", "2/3", 0.1207], ["W", "2d", "1/3", "2/3", 0.6293], ["Se", "2d", "1/3", "2/3", 0.3048], ["Se", "2d", "1/3", "2/3", 0.4365], ["S", "2d", "1/3", "2/3", 0.8191], ["S", "2d", "1/3", "2/3", 0.9393]], "relaxed_in": "r²SCAN+rVV10", "starting_structure": "a calculated one from the Alexandria database"}, "ground_state": {"method": "r²SCAN+rVV10", "program": "dft", "energy_above_hull_meV_per_atom": 13, "magnetic_order": "none"}, "notes_on_the_results": {"notes": ["Of the sites that DFT relaxed, the cheapest is W2.", "Relaxing moves the nearest atoms: 6 Se by 0.05 Å inwards.", "It has a moment of 2.49 μB. This cell's electrons don't divide between the spins in whole numbers, as a lone defect's would, so its moment is unsure. The crystal's gap in r²SCAN+rVV10 is 0.85 eV, and the vacancy leaves 6.0 empty states in it, about 0.5 eV above the valence band (from −0.2 to 0.8 eV in this cell). Its filled levels lie up to about 0.1 eV above the valence band.", "A learned potential (PET-OMat) gave DFT its first guess, and found no other low minimum by pushing the atoms around this vacancy. Eight further starting structures for DFT, on one of the sites, had a new bond or two between the vacancy's anions, or one anion moved into the empty site. Those gave no clearly lower form. Also relaxed: W2 from a starting structure with bonded anions, 0.05 eV higher (its largest move is Se's 0.24 Å); W2 from a starting structure with bonded anions, 0.07 eV higher (its largest move is Se's 0.36 Å and its highest filled level lies about 0.2 eV above the valence band); W2 from a starting structure with an anion in the empty site, 0.68 eV higher (its largest move is Se's 1.76 Å and its shortest new contact is Se–Se at 2.40 Å). A further site was relaxed only with that potential, which puts W1 higher, though it can misrank them.", "The remaining notes are on the crystal's structure and ground state.", "At its size, the gap in r²SCAN+rVV10 is typically 20 to 40% too narrow, by our tests, and can be under half the real one."]}, "run_times": {"this_property": ["The learned potential PET-OMat, relaxations of a supercell with a vacancy (107 atoms, 2 defect positions): 59 s on 16 vCPUs (AMD EPYC).", "r²SCAN+rVV10 relaxation in a fixed cell, 11 runs (9 k-points): from 68 s (107 atoms, 5 steps) to 6.1 min (107 atoms, 13 steps) on 16 vCPUs, summing to 35 min.", "r²SCAN+rVV10 single point, 25 runs: from 25 s (12 atoms, 324 k-points) to 7.0 min (107 atoms, 9 k-points, spin-polarised) on 16 vCPUs (AMD EPYC), summing to 88 min.", "r²SCAN+rVV10 single point (12 atoms, 81 k-points): 7 s on 4 vCPUs (AMD EPYC).", "Together these used 33 vCPU-hours.", "Its runs, timed or not, include those on the perfect crystal, but not any shared ones behind its element's energy."]}}